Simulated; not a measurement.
{"formula": "Cd3ZnTe4", "space_group": "P-43m", "property": "Bader charges", "method": {"name": "r²SCAN+rVV10, with Bader's analysis of the density", "program": "our DFT code", "known_error": "In our tests on over 100 crystals, our DFT code's and VASP's mean charges of an element differed by 0.01 e in the median, and by about 0.3 e at most, in perchlorates, where our DFT code's match a calculation with all the electrons."}, "notes": ["A Bader charge is not an oxidation state: in a salt it's usually smaller, and in an alloy it also counts how the atoms share the space.", "Our own script averages the atoms' charges, and gives any maximum of the density on a bond between two like atoms of a non-metal or metalloid to those atoms.", "The values leave out spin–orbit coupling.", "The remaining notes are on the crystal's structure and ground state.", "The gap in r²SCAN+rVV10 is typically 20 to 30% too narrow, by our tests.", "With spin–orbit coupling a gap in r²SCAN+rVV10 is usually too narrow, so it needn't be nearer the real one than the gap without."], "values": {"mean_charges_e": {"Cd": 0.6, "Zn": 0.62, "Te": -0.6}, "mean_basin_volumes_Å3": {"Cd": 24.4, "Zn": 17.3, "Te": 43.1}}, "structure": {"cell": {"a": 6.406}, "sites": [["Cd", "3c", 0, 0.5, 0.5], ["Zn", "1a", 0, 0, 0], ["Te", "4e", 0.2393, 0.2393, 0.2393]], "relaxed_in": "r²SCAN+rVV10", "starting_structure": "a calculated one from the Alexandria database"}, "ground_state": {"method": "r²SCAN+rVV10", "program": "our DFT code", "energy_above_hull_meV_per_atom": 8, "magnetic_order": "none"}, "run_times": {"this_property": ["Our DFT code, r²SCAN+rVV10 single point with Bader charges (8 atoms, 128 k-points): 16 s on 4 vCPUs (AMD EPYC)."]}}